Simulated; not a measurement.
{"formula": "TaMnAl", "space_group": "Imma", "property": "plasma frequency and Fermi velocity", "method": {"name": "r²SCAN", "program": "The DFT code and BoltzTraP2 26.3.1", "known_error": "In our tests on 28 metals, its plasma frequencies missed the measured ones by 13% in the median and were mostly too high, most of all in the magnets Fe and FeSn, at 1.7 and 2.6 times the measured."}, "notes": ["BoltzTraP2 interpolated the bands from 200 irreducible k-points. The sums over the Fermi surface are at 300 K, without spin–orbit coupling. The plasma frequency is Drude's, unscreened. All electrons are taken to have one mean free path λ, which isn't calculated. Correlations that make electrons heavier are left out.", "These are the figures of the magnetic order that is given, and can change much with that order.", "The remaining notes are on the crystal's structure and ground state.", "r²SCAN can give a metal moments that are too large, or that the real one lacks, and can choose the wrong order."], "structure": {"cell": {"a": 4.921, "b": 5.123, "c": 7.124}, "sites": [["Ta", "4e", 0, 0.25, 0.6307], ["Mn", "4c", 0.25, 0.25, 0.25], ["Al", "4a", 0, 0, 0]], "relaxed_in": "r²SCAN", "starting_structure": "a calculated one from the Alexandria database"}, "values": {"plasma_frequency_eV": 1.94, "rms_fermi_velocity_1e5_m_per_s": 3.07, "resistivity_times_mean_free_path_1e-16_ohm_m2": 42.2, "lowest_plasma_frequency_eV": 1.79, "highest_plasma_frequency_eV": 2.06, "resistivity_times_mean_free_path_along_best_axis_1e-16_ohm_m2": 37.2, "resistivity_times_mean_free_path_along_worst_axis_1e-16_ohm_m2": 49.9}, "ground_state": {"method": "r²SCAN", "program": "dft", "energy_above_hull_meV_per_atom": 0, "magnetic_order": "antiferromagnetic"}, "notes_on_the_results": {"notes": ["The plasma frequency is 2.06 eV along c, 1.97 along b and 1.79 along a, with a root mean square of 1.94. On their own k-mesh, these sums have 0.23 states per eV and atom at the Fermi level.", "The resistivity times λ is 37.2 × 10⁻¹⁶ Ω m² along c, 41.4 along b and 49.9 along a, with a harmonic mean of 42.2."]}, "run_times": {"this_property": ["r²SCAN single point with band energies, 3 runs (12 atoms, 490 k-points, spin-polarised): from 21 s (bands at 84 k-points) to 32 s (bands at 320 k-points) on 16 vCPUs (AMD EPYC), summing to 74 s.", "BoltzTraP2, band interpolation and Boltzmann transport, 2 runs (12 atoms, 14 bands): 4 s (84 irreducible k-points) and 4 s (200 irreducible k-points) on 4 vCPUs (Intel Xeon).", "Together these used 20 vCPU-minutes."]}}